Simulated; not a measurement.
{"formula": "NbOsSb", "space_group": "F-43m", "property": "relaxed structure and formation energy", "method": {"name": "r²SCAN", "program": "our DFT code", "known_error": "On compounds other than oxides and halides in our tests, it missed measured formation enthalpies by 0.06 eV per atom and volumes by 1.6% on average. Its competing phases and elements may have used any of our builds. Put on one zero, their energies agreed within 0.13 meV per atom in nine of ten, but about one magnetic run in fifty ended in another state."}, "notes": ["A learned potential took the relaxation's first steps, and DFT finished it. No distortion of lower symmetry was looked for, except any that an order of spins or orbitals brings, so the crystal may be unstable against one.", "The values with spin–orbit coupling rest on a further run, with no atom moved. All the others leave it out. In our tests on six compounds, our DFT code and VASP differed by 0.01 eV per atom on average in the coupling's effect on the formation energy.", "The hull is built from a list of measured and predicted phases of these elements, in the same method. Most of those were relaxed by a learned potential and then loosely by DFT, which in a few left the potential's cell as it was.", "In our tests the cohesive energies of 22 transition metals missed by 0.4 eV per atom on average, and a compound carries its elements' errors in proportion.", "The formation energy is relative to bcc Nb, hcp Os and rhombohedral Sb.", "Our list of phases has no other structure of this formula, so none was compared."], "caution": "Some of these results are doubtful; see the notes after them.", "values": {"formation_energy_eV_per_atom": -0.391, "energy_above_hull_meV_per_atom": 0, "cohesive_energy_eV_per_atom": 6.09, "band_gap_eV": 0.48, "gap_is_direct": false, "least_direct_gap_eV": 1.83, "density_g_per_cm3": 11.28, "volume_Å3_per_atom": 19.86, "magnetic_order": "none", "formation_energy_with_spin_orbit_eV_per_atom": -0.377, "band_gap_with_spin_orbit_eV": 0.44, "least_direct_gap_with_spin_orbit_eV": 1.66, "dimensions_of_bonding": 3, "is_polar": false, "nearest_neighbours_Å": {"Nb–Os": 2.68, "Os–Sb": 2.68}, "neighbours": {"Nb": "4 Os at 2.68 Å and 6 Sb at 3.10 Å", "Os": "4 Nb at 2.68 Å and 4 Sb at 2.68 Å", "Sb": "4 Os at 2.68 Å and 6 Nb at 3.10 Å"}, "lowest_mixture_of_other_formulas": [{"formula": "NbSb2", "space_group": "C2/m", "share_of_atoms": 0.5, "formation_energy_eV_per_atom": -0.319, "structure_is_from": "the Materials Project"}, {"formula": "NbOs3", "space_group": "C2/m", "share_of_atoms": 0.381, "formation_energy_eV_per_atom": -0.147, "structure_is_from": "our own calculations"}, {"formula": "Nb3Os2", "space_group": "Cmm2", "share_of_atoms": 0.119, "formation_energy_eV_per_atom": -0.296, "structure_is_from": "the Materials Project"}], "energy_above_that_mixture_meV_per_atom": -140}, "structure": {"cell": {"a": 6.2}, "sites": [["Nb", "4a", 0, 0, 0], ["Os", "4c", 0.25, 0.25, 0.25], ["Sb", "4b", 0.5, 0.5, 0.5]], "relaxed_in": "r²SCAN", "before_relaxation": {"source": "a calculated one from the Alexandria database", "space_group": "F-43m", "cell": {"a": 6.231}, "sites": [["Nb", "4a", 0, 0, 0], ["Os", "4c", 0.25, 0.25, 0.25], ["Sb", "4b", 0.5, 0.5, 0.5]]}}, "notes_on_the_results": {"notes": ["With a gap as narrow as this crystal's, r²SCAN can put the wrong valley lowest, as it does in Ge.", "The relaxed crystal is itself among the listed phases, one built by analogy with a form of NbRuSb.", "No moments survive from a start with parallel spins.", "The band gap is indirect, from L to X. The least direct gap lies at a point near k = (1, 0.06, 0). Here k is in the reciprocal axes of the conventional cell.", "In r²SCAN, a gap as narrow as this crystal's is often half the real one, or less."]}, "run_times": {"relaxation_and_ground_state": ["The learned potential PET-MAD, first guess at the structure, which DFT may not use (3 atoms): 14 s on 4 vCPUs (Intel Xeon).", "Our DFT code, r²SCAN single point, 4 runs (3 atoms): from 2 s (6×6×6 k-mesh) to 7 s (6×6×6 k-mesh, spin-polarised) on 4 vCPUs (AMD EPYC), summing to 18 s.", "Our DFT code, r²SCAN relaxation (3 atoms, 7×7×7 k-mesh, 3 steps): 7 s on 4 vCPUs (AMD EPYC).", "Our DFT code, r²SCAN single point with band energies, 3 runs (3 atoms, 7×7×7 k-mesh): from 3 s (bands at 17 k-points) to 7 s (bands at 74 k-points) on 4 vCPUs (AMD EPYC), summing to 16 s.", "Our DFT code, r²SCAN+SOC single point with band energies (3 atoms, 6×6×6 k-mesh, bands at 10 k-points): 9 s on 4 vCPUs (AMD EPYC).", "Together these used 4.3 vCPU-minutes."]}}